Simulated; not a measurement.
{"formula": "Mn3O5(OH)", "space_group": "Cm", "property": "orbital make-up of the electronic states", "method": {"name": "r²SCAN+U (U = 1.7 eV on Mn), with Löwdin's projections of the states", "program": "our DFT code", "known_error": "In our tests on eleven compounds of Cr to Ni, VASP's U, which acts on other orbitals than our DFT code's, gave the d states 1 to 9 points more of the valence edge, in one made the lowest empty state another band's, and moved the d states' centre up by up to 0.4 eV and the anion's p down by up to 0.6 in the five where those were compared, while another choice of orbitals often changes a share by 10 to 60% of itself."}, "notes": ["Our DFT code projects the states on free atoms' orbitals, made orthogonal by Löwdin's method, and our own script averages over energy, so counts and shares are approximate.", "A shell's centre is the mean energy of the middle 80% of its filled states, over all its element's atoms, and its marks are the means around their 10% and 90% points. Its count includes its share of the bonds, so a formally empty shell has one too.", "What a shell has below the lowest energy that is counted, as in the 2s bands of N, O and F, is left out, so its count can be short.", "Energies are from the valence-band top, and states are counted down to −12 eV. A shell may have gaps between its marks, so its centre is a mean and needn't be a level. Weight in a distant band can pull a mark far out, and the centre too.", "The U lowers the filled states of the shell that it acts on and raises the empty ones, so these figures depend on its size.", "The shares of the highest filled and the lowest empty state are means over any states that are degenerate with them. Those within 0.3 eV can differ, since a flatter band nearby can outweigh that state.", "The rest of the states lies in shells that aren't named, such as most elements' outer s, or in no orbital, as between the atoms. Most metals' empty p shells aren't projected on, so their neighbours' counts and shares take in part of that weight.", "The remaining notes are on the crystal's structure and ground state.", "In our tests on oxides, the gap in r²SCAN with a U missed measured ones by 0.5 eV on average, and was about as often too wide as too narrow.", "r²SCAN+U can choose the wrong magnetic order, or give one to a crystal that really has none."], "caution": "The crystal's structure or ground state is in some doubt; see the notes after the results.", "values": {"filled_shells": {"Mn 3d": {"electrons_per_atom": 4.8, "centre_eV": -4.33, "lower_mark_eV": -6.6, "upper_mark_eV": -1.5}, "O 2p": {"electrons_per_atom": 5.0, "centre_eV": -3.86, "lower_mark_eV": -6.8, "upper_mark_eV": -1.3}, "H 1s": {"electrons_per_atom": 0.3, "centre_eV": -7.82, "lower_mark_eV": -8.8, "upper_mark_eV": -3.9}}, "shares_within_0.3_eV_of_the_valence_band_top_percent": {"O 2p": 50, "Mn 3d": 45, "the rest": 5}, "shares_within_0.3_eV_of_the_conduction_band_bottom_percent": {"Mn 3d": 62, "O 2p": 29, "the rest": 8}, "shares_of_the_highest_filled_state_percent": {"O 2p": 56, "Mn 3d": 39, "the rest": 4}, "shares_of_the_lowest_empty_state_percent": {"Mn 3d": 65, "O 2p": 25, "the rest": 9}, "other_spins_edge_below_the_valence_band_top_eV": 0.7, "other_spins_edge_above_the_conduction_band_bottom_eV": 0.27, "top_and_bottom_have_opposite_spins": false}, "structure": {"cell": {"a": 14.408, "b": 2.873, "c": 4.488, "beta": 93.67}, "sites": [["Mn", "2a", 0, 0, 0], ["Mn", "2a", 0.3076, 0, 0.0398], ["Mn", "2a", 0.6538, 0, 0.5016], ["O", "2a", 0.1026, 0, 0.6941], ["O", "2a", 0.2125, 0, 0.3024], ["O", "2a", 0.421, 0, 0.8356], ["O", "2a", 0.5565, 0, 0.2171], ["O", "2a", 0.7621, 0, 0.8041], ["O", "2a", 0.8667, 0, 0.2729], ["H", "2a", 0.8539, 0, 0.4847]], "relaxed_in": "r²SCAN+U (U = 1.7 eV on Mn)", "starting_structure": "a calculated one from the Materials Project"}, "ground_state": {"method": "r²SCAN+U", "program": "our DFT code", "energy_above_hull_meV_per_atom": 17, "magnetic_order": "ferrimagnetic"}, "notes_on_the_results": {"notes": ["The remaining notes are on the crystal's structure and ground state.", "The electrons with a U may settle in several states, and this is the lowest that a search found in this cell."]}, "run_times": {"this_property": ["Our DFT code, r²SCAN+U single point with density of states (10 atoms, 486 k-points, 5,200-point k-mesh for the density of states, spin-polarised): 4.2 min on 16 vCPUs (Intel Xeon)."]}}